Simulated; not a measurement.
{"formula": "YCuZn11", "space_group": "C2/m", "property": "Bader charges", "method": {"name": "r²SCAN, with Bader's analysis of the density", "program": "our DFT code", "known_error": "In our tests on over 100 crystals, our DFT code's and VASP's mean charges of an element differed by 0.01 e in the median, and by about 0.3 e at most, in perchlorates, where our DFT code's match a calculation with all the electrons."}, "notes": ["Sites are numbered by element in the order of the structure's list, and are given only where an element's atoms differ by 0.05 e or more.", "A Bader charge is not an oxidation state: in a salt it's usually smaller, and in an alloy it also counts how the atoms share the space.", "Our own script averages the atoms' charges, and gives any maximum of the density on a bond between two like atoms of a non-metal or metalloid to those atoms.", "Electrons between the atoms, as in an electride, count as an atom's unless the density has a maximum there."], "structure": {"cell": {"a": 5.046, "b": 12.368, "c": 6.683, "beta": 112.16}, "sites": [["Y", "2a", 0, 0, 0], ["Cu", "2d", 0, 0.5, 0.5], ["Zn", "2c", 0, 0, 0.5], ["Zn", "4e", 0.25, 0.25, 0], ["Zn", "8j", 0.1067, 0.3918, 0.2207], ["Zn", "8j", 0.1878, 0.1749, 0.3564]], "relaxed_in": "r²SCAN", "starting_structure": "a calculated one from the Alexandria database"}, "values": {"mean_charges_e": {"Y": 1.62, "Cu": -0.34, "Zn": -0.12}, "charges_of_unlike_sites_e": {"Zn1": -0.09, "Zn2": -0.16, "Zn3": -0.17, "Zn4": -0.05}, "mean_basin_volumes_Å3": {"Y": 15.9, "Cu": 13.7, "Zn": 14.9}}, "ground_state": {"method": "r²SCAN", "program": "our DFT code", "energy_above_hull_meV_per_atom": 9, "magnetic_order": "none"}, "run_times": {"this_property": ["Our DFT code, r²SCAN single point with Bader charges (13 atoms, 480 k-points): 29 s on 16 vCPUs (AMD EPYC)."]}}